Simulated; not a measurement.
{"formula": "BaSrCaWO6", "space_group": "P-1", "property": "Seebeck coefficient against doping and temperature", "of": {"carriers": "holes"}, "method": {"name": "Boltzmann equation at a constant relaxation time, on HSE06's bands with spin–orbit coupling, as our own script fitted them to its levels and r²SCAN's", "program": "The DFT code and BoltzTraP2 26.3.1", "known_error": "In our only tests with gaps over 1 eV in r²SCAN, on three oxides and TiCoSb, whose gaps reach 2.2 eV, it fell short of all 14 measured coefficients, typically by a third. Our checks add no k-points between the lines that a note describes, so a value can occasionally be off by several times what they show, above all where many bands cross near an edge, as in a supercell."}, "notes": ["Each mass is that of one parabolic band with as many holes and the same conductivity or Seebeck coefficient.", "The values without an axis are for grains of all orientations side by side. In so low a symmetry the axes are the conductivity's principal ones, which are found anew at each doping and temperature.", "While one sign of carrier conducts, the coefficient depends on how the relaxation time changes with energy, and not on its length. The second set of values has scattering in proportion to the density of states, which in doped crystals missed measurements by more, nearly always falling short, and sometimes had the wrong sign.", "Doping only moves the Fermi level in the static crystal's bands, which is crude at 10²¹ per cm³. Phonon drag and polarons are left out, and whether the crystal can be so doped or so heated isn't calculated.", "The remaining notes are on the crystal's structure and ground state.", "In a wide-gap oxide of Ti, V, Nb, Ta, Mo or W, the gap in r²SCAN is typically 0 to 15% below the measured edge of absorption, by our tests."], "caution": "Some of these results are doubtful; see the notes after them.", "values": {"net_doping_per_cm3": [1e+18, 1e+19, 1e+20, 1e+21], "seebeck_coefficient_microvolt_per_K": {"300 K": [807, 608, 410, 215], "600 K": [862, 664, 466, 267], "900 K": [898, 699, 501, 303]}, "seebeck_coefficient_with_scattering_by_density_of_states_microvolt_per_K": {"300 K": [765, 567, 370, 183], "600 K": [855, 657, 459, 264], "900 K": [901, 703, 504, 308]}, "seebeck_coefficient_by_axis_microvolt_per_K": {"best conducting": {"300 K": [794, 595, 397, 202], "600 K": [848, 650, 451, 252], "900 K": [881, 683, 484, 286]}, "second": {"300 K": [797, 598, 400, 205], "600 K": [855, 656, 458, 260], "900 K": [895, 696, 498, 302]}, "third": {"300 K": [865, 667, 468, 265], "600 K": [899, 701, 502, 302], "900 K": [924, 725, 527, 326]}}, "conductivity_over_relaxation_time_1e18_per_ohm_m_s": {"300 K": [0.0041, 0.041, 0.41, 3.8], "600 K": [0.0029, 0.029, 0.29, 2.8], "900 K": [0.0024, 0.024, 0.24, 2.4]}, "conductivity_over_relaxation_time_by_axis_1e18_per_ohm_m_s": {"best conducting": {"300 K": [0.0058, 0.058, 0.58, 5.4], "600 K": [0.0038, 0.038, 0.38, 3.6], "900 K": [0.0029, 0.029, 0.29, 2.8]}, "second": {"300 K": [0.0044, 0.043, 0.43, 4.0], "600 K": [0.0029, 0.029, 0.29, 2.8], "900 K": [0.0024, 0.023, 0.23, 2.3]}, "third": {"300 K": [0.002, 0.02, 0.21, 2.2], "600 K": [0.0021, 0.021, 0.21, 2.1], "900 K": [0.0021, 0.021, 0.21, 2.0]}}, "fermi_level_below_the_valence_band_top_eV": {"300 K": [-0.18, -0.13, -0.07, 0.0], "600 K": [-0.42, -0.3, -0.18, -0.06], "900 K": [-0.67, -0.49, -0.32, -0.13]}, "conductivity_mass_in_electron_masses": {"300 K": [6.9, 6.9, 7.0, 7.3], "600 K": [9.6, 9.6, 9.6, 9.9], "900 K": [12, 12, 12, 12]}, "seebeck_mass_in_electron_masses": {"300 K": [11, 11, 11, 11], "600 K": [8.7, 8.7, 8.7, 8.4], "900 K": [7.6, 7.6, 7.6, 7.5]}, "highest_power_factor_over_relaxation_time_1e10_W_per_m_K2_s": {"300 K": 18, "600 K": 20, "900 K": 22}, "doping_at_that_power_factor_per_cm3": {"300 K": 1e+21, "600 K": 1e+21, "900 K": 1e+21}, "seebeck_coefficient_at_that_power_factor_microvolt_per_K": {"300 K": 215, "600 K": 267, "900 K": 303}, "gap_of_these_bands_eV": 4.49}, "structure": {"cell": {"a": 5.884, "b": 5.885, "c": 8.31, "alpha": 90.38, "beta": 90.29, "gamma": 89.8}, "sites": [["Ba", "2i", 0.004, 0.5146, 0.7498], ["Sr", "2i", 0.498, 0.0227, 0.7505], ["Ca", "1a", 0, 0, 0], ["Ca", "1h", 0.5, 0.5, 0.5], ["W", "1b", 0, 0, 0.5], ["W", "1e", 0.5, 0.5, 0], ["O", "2i", 0.0675, -0.0166, 0.2731], ["O", "2i", 0.2053, 0.2516, 0.5217], ["O", "2i", 0.2432, 0.3003, 0.985], ["O", "2i", 0.2518, 0.7982, 0.5439], ["O", "2i", 0.3077, 0.7606, 0.9581], ["O", "2i", 0.4515, 0.5401, 0.2274]], "relaxed_in": "r²SCAN", "starting_structure": "a calculated one from the Materials Project"}, "ground_state": {"method": "r²SCAN", "program": "dft", "energy_above_hull_meV_per_atom": 14, "magnetic_order": "none"}, "notes_on_the_results": {"notes": ["The holes are so heavy that they may hop rather than move in bands, which the calculation assumes.", "The bands are r²SCAN's, corrected by a fit to HSE06's own levels at 40 k-points. Near the edges the fit misses a point that is left out of it by about 2 meV, on average.", "The bands have a gap of 4.49 eV, against a gap of 3.47 eV in r²SCAN with spin–orbit coupling.", "Within 0.3 eV of their top, the valence bands have maxima at the zone-boundary point k = (0.5, 0.5, 0) (one valley), at the zone-boundary point k = (0.5, 0.5, 0) (one valley, 0.03 eV lower), at the zone-boundary point k = (0, 0, 0.5) (one valley, 0.05 eV lower), at a point near k = (0.13, 0.05, −0.23) (2 valleys, 0.08 eV lower) and further off at other points. Here k is in the reciprocal axes of the conventional cell. Valleys with a barrier of under 15 meV between them count as one. Where two bands cross, the interpolation can make the crossing look like a valley.", "The sums count the calculated bands' states within 1.2 eV of the band edges, with BoltzTraP2's limit on the Fermi function's argument (fd._FD_XMAX) set to 60. For the second set, our script finds the mean squared velocity at each energy in bins of 0.005 meV, on up to eight randomly shifted k-meshes.", "BoltzTraP2 interpolated the bands from 1,149 k-points that symmetry leaves distinct, and misses further points near the edges by about 1 meV. The crystal's lattice planes lie up to 8.3 Å apart, so each k-point near a band edge was put on a line of 12 across the zone, at right angles to those planes. As a check, the sums were repeated with lines of half as many, and with a Fourier series that is smoother from one line to the next, each time with other random shifts. That changes the given tables of Seebeck coefficients and conductivities by 4% or less, with a coefficient's size taken as at least 86 μV/K and at most 500.", "The highest power factor is sought among the dopings of 10¹⁷ to 10²¹ per cm³ that give the coefficient the carriers' own sign, and leave the Fermi level within 0.5 eV of the gap. At 300, 600 and 900 K it is still rising at one of those limits."]}, "run_times": {"this_property": ["r²SCAN+SOC single point with band energies, 7 runs (20 atoms, 36 k-points): from 32 s (bands at 10 k-points) to 1.9 min (bands at 95 k-points) on 16 vCPUs (Intel Xeon), summing to 8.0 min.", "Gaussian-process model of a hybrid's correction to the bands, 3 runs: 5 to 11 s each on 4 vCPUs (Intel Xeon), summing to 22 s.", "HSE06+SOC single point with band energies, 3 runs (20 atoms, 18 k-points, light settings): from 1.9 min (bands at 9 k-points) to 2.4 min (bands at 12 k-points) on 32 vCPUs (Intel Xeon), summing to 6.7 min.", "r²SCAN+SOC single point with band energies, 9 runs (20 atoms, 36 k-points, bands at 88 k-points): 53 s to 2.6 min each on 16 vCPUs (Intel Xeon), summing to 17 min.", "BoltzTraP2, band interpolation and Boltzmann transport, 3 runs (20 atoms, 23 bands): from 59 s (606 irreducible k-points) to 73 s (1,149 irreducible k-points) on 4 vCPUs (AMD EPYC), summing to 3.2 min.", "BoltzTraP2, band interpolation and search for valleys (20 atoms, 23 bands, 363 irreducible k-points): 8 s on 4 vCPUs (AMD EPYC).", "Together these used 10 vCPU-hours."]}}